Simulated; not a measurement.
{"film": "amorphous InGaZnO₄ of low density (5.24 g/cm³)", "defect": "an oxygen vacancy", "method": "Plane-wave PAW DFT in VASP 6.6.1, with the potentials In_d, Ga_d_GW, Zn, O and H, at 450 eV, in a periodic amorphous cell of about 72 metal atoms, made self-consistent at the one k-point (¼, ¼, ¼). Each run begins with a rough one in PBEsol, which in a charged cell gives a BRMIX warning, as it starts from neutral atoms. Every run is a single point at a structure that r²SCAN relaxed in our DFT code, in a cell that a learned potential had quenched. A defect's structure is a minimum from a search about one site. It needn't be the lowest there, nor its charge the stable one. The cell has one defect for about 100 O, and a uniform background cancels any charge. Its O are matched to the perfect film's by the least movement, which also names any vacant site, and a distance from the defect is from the nearest of that site and its H. r²SCAN and LAK are meta-GGAs, and HSE06 is a screened hybrid. A quadrupole coupling, as NMR sees it, is C_Q = eQV_zz/h, where V_zz is the largest principal value in size of the electric field gradient at the nucleus, with the atoms at rest and no spin. η is that tensor's asymmetry, from 0 to 1, and near 1 the sign of C_Q means little. Q is 2.85783 for ²H, −25.58 for ¹⁷O, 772 for ¹¹⁵In, 107 for ⁷¹Ga and 122 for ⁶⁷Zn, in mb (Pyykkö, Mol. Phys. 116, 1328, 2018), the last good to 8%. The cores are frozen, so their polarisation is left out. The atoms described are any H, any hydroxyl's O, the nearest metal to any H on metal and, where electrons are trapped, the nearby metal or pair of metals whose spheres gain most s electrons in r²SCAN. Beside an H, those must also match the metals that hold the electrons in our DFT code. If that leaves no O or no metal, the most changed one is added, which is that within 4 Å whose 1s level the defect moves most, up or down. In, Ga and Zn count as bonded to O within 2.65, 2.35 and 2.5 Å, and to H within 2.45, 2.2 and 2.25, and H to O within 1.3.", "film's_making": "The film is modelled by 8 cubic, periodic and stoichiometric cells of 168 atoms, with no surface and no hydrogen of their own. A learned potential cooled each from a melt, at 10 K/ps from 1,900 to 700 K, in a swollen box that it then released, which left it less dense, with wider voids. r²SCAN relaxed the cells to zero pressure, though a cube keeps a shear stress of about 1 GPa, and aged them: it put a vacancy (neutral, and +2) or a proton at each O, or a hydride beside each metal atom, relaxed, undid that and relaxed again, and kept any form that was over 0.04 eV lower with no O–O or metal–metal bond. A wider search can still find lower ones. A sputtered or ALD film isn't made so, and its structure may differ.", "known_errors": "Against PySCF's r²SCAN with all electrons in 11 small molecules, the gradients at In, Ga and Zn were on average 10 to 12% too small with the usual potentials, and 2 to 4% with semicore ones, which free the next s and p shells. With either they were about 4% too small at O, and 3% too large at H. In four cells of amorphous InGaZnO₄, semicore potentials raised In's by 10%, Ga's by 9% and Zn's by 4%. No value here is corrected for that. In five defects' cells with the usual potentials, a cutoff of 600 eV or four k-points moved an element's in r²SCAN by under 1% on average. No larger cell was tried, and no second code has repeated a film.", "lab_check": "Against seven measured couplings of Zn, Ga and O in crystalline oxides and hydroxides, r²SCAN's median miss was 20%, which misses our bar of 15%, LAK's 20% and HSE06's 18%. r²SCAN's were 20 to 26% too small at three Ga, 43% at the one Zn, and up to 17% too large at three O. With semicore potentials, which we tried afterwards, its median miss was 18%. We found none at In or H, or in a film.", "series": "Quadrupole couplings: oxygen vacancies in amorphous InGaZnO₄ of low density (5.24 g/cm³)", "cell": {"name": "cell 7, site 163", "atoms_with_no_defect": "In24 Ga24 Zn24 O96", "side_Å": 13.43, "film's_density_g/cm³": 5.24}, "charge": "+2", "metals_about_the_vacant_site_in_the_perfect_film": "InGaZn", "atoms_within_4_Å_of_the_defect_or_described_below,_by_their_numbers_in_this_cell,_xyz_in_Å": "the vacant site: 0.00 0.00 0.00; O 90: -0.53 0.62 1.44; Ga 43: 1.14 1.37 1.04; O 86: 2.21 0.62 -0.33; In 4: 1.52 -0.77 -1.68; Zn 48: -1.78 -1.29 -1.05; O 115: -0.27 -1.68 -2.12; O 113: -2.77 0.27 -0.40; Zn 61: -2.13 1.54 1.04; In 3: 0.25 -0.43 3.19; O 154: 1.89 0.68 2.56; O 138: 1.00 0.62 -3.16; O 92: 1.05 3.15 0.81; O 89: -1.89 -2.87 0.11; O 103: -1.60 3.18 -0.34; O 161: -2.08 0.55 -3.01; In 5: -2.53 2.10 -1.76; O 147: -0.50 -2.42 3.06", "about_this_form": ["The perfect film here is a lower form of the cell, to which the search for this defect led."], "nuclei": [{"nucleus": "¹⁷O of atom 86", "is": "the most changed O within 4 Å", "neighbours_(and_how_many_O_each_metal_has)": "Ga at 1.90 Å (4 O), Ga at 1.93 Å (5 O), In at 2.06 Å (4 O)", "from_the_defect_Å": 2.32, "in_the_perfect_film": "Ga at 1.82 Å (5 O), Ga at 1.89 Å (4 O), In at 2.09 Å (5 O)", "moved_from_there_Å": 0.32, "in_the_perfect_film_in_r²SCAN": {"C_Q_MHz": 4.34, "η": 0.22}, "C_Q_MHz": {"r²SCAN": 6.27, "LAK": 5.87, "HSE06": 6.51}, "η": {"r²SCAN": 0.05, "LAK": 0.09, "HSE06": 0.05}}, {"nucleus": "¹¹⁵In of atom 4", "is": "the most changed metal within 4 Å", "neighbours": "O at 2.02, 2.06, 2.06 and 2.09 Å; nearest metal Ga at 3.29 Å", "from_the_defect_Å": 2.39, "in_the_perfect_film": "O at 2.05, 2.09, 2.12, 2.15 and 2.15 Å; nearest metal Ga at 2.98 Å", "moved_from_there_Å": 0.25, "in_the_perfect_film_in_r²SCAN": {"C_Q_MHz": 202, "η": 0.16}, "C_Q_MHz": {"r²SCAN": 378, "LAK": 370, "HSE06": 399}, "η": {"r²SCAN": 0.1, "LAK": 0.1, "HSE06": 0.1}}], "other_atoms_within_4_Å": {"columns": "the atom (and its neighbours), its distance from the defect in Å, C_Q in MHz in the perfect film in r²SCAN, the same here in r²SCAN, LAK and HSE06, and η here in r²SCAN", "rows": ["O 90 (InGaZn, was In2Zn) 1.66 4.58 4.47 4.15 4.65 0.27", "Ga 43 (4 O) 2.06 18.1 -18.4 -18.4 -19.0 0.69", "Zn 48 (4 O) 2.44 20.7 37.4 38.1 37.9 0.42", "O 115 (In2Zn, was In2GaZn) 2.72 -2.82 5.89 5.55 6.09 0.31", "O 113 (In2Zn2) 2.81 -2.97 3.08 2.88 3.22 0.76", "Zn 61 (4 O, was 3 O) 2.83 50.9 -32.6 -32.6 -34.8 0.63", "In 3 (5 O) 3.23 250 -201 -197 -216 0.19", "O 154 (InGaZn) 3.26 4.15 2.96 2.65 3.15 0.89", "O 138 (InGaZn) 3.37 4.46 5.15 4.62 5.43 0.36", "O 92 (In2Ga) 3.41 5.46 5.13 4.76 5.36 0.68", "O 89 (GaZn2) 3.44 4.31 4.19 3.83 4.38 0.19", "O 103 (In2Zn2, was In2Zn) 3.57 5.01 3.38 3.04 3.62 0.83", "O 161 (InGaZn) 3.70 5.40 4.83 4.66 4.99 0.66", "In 5 (5 O) 3.73 -341 254 253 -269 1.00", "O 147 (In2Zn2) 3.94 2.62 -2.45 2.26 2.61 0.99"]}, "run_times": ["r²SCAN ground state, with core levels and field gradients, in VASP, 2 runs (167 to 168 atoms): 784 to 815 s each on 16 vCPUs (AMD EPYC).", "LAK ground state, with core levels and field gradients, in VASP (167 atoms): 794 s on 16 vCPUs (Intel Xeon).", "HSE06 ground state, with core levels and field gradients, in VASP (167 atoms): 3,893 s on 16 vCPUs (Intel Xeon)."]}